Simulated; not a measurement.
{"formula": "Ca3LaP3", "space_group": "P2_13", "property": "piezoelectric response", "method": {"name": "r²SCAN, from the Berry phases and stresses of strained cells, the Born charges and the vibrations at Γ, at 0 K", "program": "dft", "known_error": "In our tests of r²SCAN on three crystals like wurtzite, d₃₃ was 2 to 20% from the measured one, and a soft crystal's coefficients, or those whose electrons' and atoms' parts largely cancel, can be much further off."}, "notes": ["The coefficients are the independent ones of one domain, in Voigt's notation, with x along a and y in the plane of a and b. e is for a held strain, and d for a free crystal. Both change sign in the inverted crystal.", "The remaining notes are on the crystal's structure and ground state.", "The gap in r²SCAN is typically 20 to 30% too narrow, by our tests."], "structure": {"cell": {"a": 8.844}, "sites": [["Ca", "4a", 0.0648, 0.0648, 0.0648], ["Ca", "4a", 0.5688, 0.5688, 0.5688], ["Ca", "4a", 0.8123, 0.8123, 0.8123], ["La", "4a", 0.3151, 0.3151, 0.3151], ["P", "12b", 0.0002, 0.2501, 0.3761]], "relaxed_in": "r²SCAN", "starting_structure": "a calculated one from the Alexandria database"}, "values": {"largest_longitudinal_e_C_per_m2": 0.33, "largest_longitudinal_d_pC_per_N": 6.1, "largest_shear_d_pC_per_N": 10.5, "size_of_hydrostatic_d_pC_per_N": 0.0, "largest_longitudinal_g_mV_m_per_N": 28.0, "largest_thickness_coupling_k2_percent": 0.5, "largest_shear_thickness_coupling_k2_percent": 1.4, "largest_clamped_film_e31f_C_per_m2": 0.36, "largest_harvesting_figure_GPa": 0.59, "e_C_per_m2": {"e14": 0.28}, "d_pC_per_N": {"d14": 10.5}, "elastic_constants_GPa": {"C11": 114, "C12": 24.7, "C44": 26.9}}, "ground_state": {"method": "r²SCAN", "program": "dft", "energy_above_hull_meV_per_atom": 0, "magnetic_order": "none"}, "notes_on_the_results": {"notes": ["The longitudinal e is largest in size along [111], at +0.33 C/m². Of that, +0.08 comes from the electrons with the atoms held, and +0.25 from the atoms' shifts, to which the vibration at 189 cm⁻¹ (78% Ca and 20% P, by kinetic energy) gives +0.21.", "A plate's most nearly longitudinal thickness vibration has a coupling k² of up to 0.5%, with the plate's normal along [111]. Along it, the static permittivity with the cell held is 24.1, and the stiffness against stretching is 90 GPa. A shear thickness vibration's k² is up to 1.4%, with the normal along (x, y, z) = (0.71, 0.00, 0.71). Its motion is along (x, y, z) = (0.00, 1.00, 0.00), with an e of 0.28 C/m² in size and a stiffness at zero field of 26.9 GPa. The static permittivity along that normal is 24.1.", "In a film that its substrate holds in the plane, the transverse coefficient e₃₁,f, which is the charge on its faces for a stretch in the plane, is up to 0.36 C/m² in size, with the film's normal along (x, y, z) = (0.40, 0.40, 0.83). With that normal, e₃₁,f is −0.36 C/m² for a stretch along (x, y, z) = (0.71, −0.71, 0.00), against −0.09 for one across that. Of the −0.36, −0.09 comes from the electrons with the atoms held, and −0.27 from the atoms' shifts, to which the vibration at 189 cm⁻¹ (78% Ca and 20% P, by kinetic energy) gives −0.23. The harvesting figure e₃₁,f²/ε is up to 0.59 GPa, with the normal along (x, y, z) = (0.40, 0.40, 0.83), where the film's relative permittivity is 24.3.", "In size, the largest longitudinal d is 6.1 pC/N, along [111]. The largest voltage coefficient g of a plate with electrodes on its faces, which is d over the free crystal's permittivity, both along its normal, is 28.0 mV m/N, along [111]. The largest shear coefficient of any cut is 10.5 pC/N in size, with the field along [001], and the shear in the plane normal to the field. The crystal isn't polar, so an equal pressure on all sides gives no polarisation."]}, "run_times": {"this_property": ["r²SCAN DFPT Γ-point phonons, permittivity and Born charges with their ground state (28 atoms, 3×3×3 k-mesh, further k-points of its own for the field's response): 2.5 min on 16 vCPUs (Intel Xeon).", "r²SCAN single point with Berry-phase polarisation (28 atoms, 4×4×4 k-mesh): 80 s on 4 vCPUs (Intel Xeon).", "r²SCAN single point with Berry-phase polarisation, 2 runs (28 atoms, 4×4×4 k-mesh): 49 to 62 s each on 16 vCPUs (Intel Xeon).", "Together these used 76 vCPU-minutes."]}}